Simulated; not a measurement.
{"formula": "Sc3PdCu2Al3", "space_group": "P-62m", "property": "optical response and colour of a metal", "method": {"name": "r²SCAN", "program": "dft", "known_error": "In our tests on 21 metals, its reflectance near 633 nm missed the measured one by 4 percentage points in the median, but by 19 to 28 in copper, TiN and AuAl₂, and in an earlier test by 38 in VN."}, "notes": ["The spectrum is that of independent particles, without local fields or spin–orbit coupling. The free electrons' damping isn't calculated, but taken as 0.1 eV. The transitions between bands are smeared by 0.1 eV, and their lifetimes, which would smooth peaks and dips, are left out.", "A reflectance is a flat surface's at normal incidence, and the colour is that of its mirror reflection in daylight. They and ε are means over polarisations. The film is free-standing and has that mean ε, and the sunlight is AM1.5G. The sphere is far smaller than the wavelength, and a value for a range is a mean over photon energy.", "r²SCAN puts the filled d bands of Cu too high, so any transitions from them begin too low, in a true metal by some tenths of an eV.", "The lowest plasmon is taken as the first energy at which ε₁ rises through zero with an ε₂ under 2, or under 5 if that zero is sharp. The strongest peak of energy loss can lie far higher. Over 8 eV ε₁ often grazes zero, so the plasmon can be many eV wide, and another zero could have counted. Its energy hasn't been tested against measurement."], "structure": {"cell": {"a": 7.013, "c": 3.579}, "sites": [["Sc", "3f", 0.4116, 0, 0], ["Pd", "1a", 0, 0, 0], ["Cu", "2d", "1/3", "2/3", 0.5], ["Al", "3g", 0.7403, 0, 0.5]], "relaxed_in": "r²SCAN", "starting_structure": "a calculated one from the Open Quantum Materials Database"}, "values": {"unscreened_plasma_energy_of_free_electrons_eV": 4.02, "least_unscreened_plasma_energy_over_polarisations_eV": 3.03, "polarisation_of_plasmon_and_onset": "along c", "lowest_plasmon_eV": 14.52, "interband_onset_eV": null, "reflectance_percent": {"450 nm": 54, "550 nm": 55, "633 nm": 56, "650 nm": 56}, "permittivity_at_633_nm": {"ε1": -2.7, "ε2": 20}, "interband_ε2": {"0.5 eV": 31, "0.75 eV": 43, "1 eV": 30, "1.25 eV": 25, "1.5 eV": 29, "2 eV": 19, "3 eV": 9.5, "5 eV": 9.9}, "plasmonic_quality_−ε1/ε2_at_633_nm": 0.14, "colour_CIELAB": {"L*": 79, "a*": -1, "b*": 1, "C*": 2}, "sunlight_absorbed_by_an_opaque_piece_percent": 42, "daylight_through_a_10_nm_film_percent": 24, "width_of_hyperbolic_range_eV": 0.0, "absorption_of_a_small_sphere_in_water_um2_per_um3": {"400 to 700 nm": 19, "700 to 1350 nm": 5.3}, "mean_interband_ε2_from_800_to_2500_nm": 33}, "ground_state": {"method": "r²SCAN", "program": "dft", "energy_above_hull_meV_per_atom": 15, "magnetic_order": "none"}, "notes_on_the_results": {"notes": ["The free electrons' plasma energy is 4.02 eV (3.0 across c and 5.5 along c). The plasmon is given for light polarised along c, where the crystal conducts best. That polarisation's ε₁ first rises through zero at 2.16 eV, but with an ε₂ of 15 that is too damped to count as a plasmon. The lowest zero that is sharp, or has little loss, is the plasmon at 14.52 eV.", "Up to 8 eV, the mean ε₂ of the transitions between bands has local peaks of 43 at 0.7 eV and 11 at 4.7 eV. For light polarised along c, the ε₂ of the transitions between bands is already over 1 at 0.3 eV, the lowest energy that is looked at, so no onset is given. A clear window, in which it stays under 1 just above the plasmon, is looked for only where the plasmon lies under 5 eV.", "At 633 nm, depending on the polarisation, it reflects 59% across c and 51% along c, a contrast of 7 points by the unrounded values.", "The absorption of a small sphere of it in water has no strong, clear peak between 0.5 and 5 eV, but rises to 53 μm² per μm³ by 5 eV. The sphere's plasmon needs ε₁ near −3.5 and a small ε₂.", "From 0.39 eV to 0.84 eV, ε₁ is negative for one polarisation and positive for another, and that is the widest of several such stretches. But to count as hyperbolic it has to be larger in size than ε₂ in both, and no such range is 0.05 eV wide. Within that stretch it comes nearest at 0.54 eV, where ε is 21 + 49i across c and −69 + 33i along c."]}, "run_times": {"this_property": ["r²SCAN single point with independent-particle optics (9 atoms, 432 k-points, 117 bands, k·p interpolation between the k-points): 98 s on 4 vCPUs (AMD EPYC)."]}}